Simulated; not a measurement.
{"formula": "MgVAs2O7", "space_group": "P2_1/c", "property": "magnetic ground state among collinear orders", "method": {"name": "r²SCAN+U (U = 1 eV on V)", "program": "dft", "known_error": "On oxides and halides with a U in our tests, it told rightly whether a magnet has a net moment or is an antiferromagnet in 158 of 184, missed measured ordered moments by 0.3 μB on average, and gave an order to 10 of 11 that really have none. Its competing phases and elements may have used any of our builds. Put on one zero, their energies agreed within 0.13 meV per atom in nine of ten, but about one magnetic run in fifty ended in another state."}, "notes": ["The moments are spins alone, and a site's is that within a sphere whose radius is about 0.4 of its atom's shortest bond.", "A label such as O5 counts that element's sites, in the structure's order.", "A U can give moments to a compound with one d electron that really has none, as it does the metal SrVO₃, and VO₂, whose ions really pair."], "caution": "Some of these results are doubtful; see the notes after them.", "structure": {"cell": {"a": 7.809, "b": 8.01, "c": 10.544, "beta": 121.68}, "sites": [["Mg", "4e", 0.2302, 0.0732, 0.119], ["V", "4e", 0.3138, 0.0527, 0.7049], ["As", "4e", 0.0319, 0.7224, 0.7331], ["As", "4e", 0.4486, 0.7157, 0.0261], ["O", "4e", 0.0215, 0.5767, 0.6149], ["O", "4e", 0.1396, 0.6018, 0.219], ["O", "4e", 0.1773, 0.666, 0.9184], ["O", "4e", 0.1901, 0.2458, 0.7792], ["O", "4e", 0.2555, 0.1854, 0.5704], ["O", "4e", 0.4375, 0.5915, 0.6111], ["O", "4e", 0.491, 0.5892, 0.1773]], "relaxed_in": "r²SCAN+U (U = 1 eV on V)", "starting_structure": "a calculated one from the Materials Project"}, "values": {"magnetic_order": "ferromagnetic", "kind_of_order_is_decided_in_this_method": false, "net_moment_μB_per_formula_unit": 1.0, "magnetisation_T": 0.083, "site_moments_μB": {"V": 0.72, "O5": -0.09}, "list_of_orders": [{"order": "parallel spins", "energy_meV_per_magnetic_atom": 0}, {"order": "spins opposed in all of the V–V pairs at 4.60 Å, none at 4.74 Å and all at 5.37 Å", "energy_meV_per_magnetic_atom": 0.2}, {"order": "spins opposed in none of the V–V pairs at 4.60 Å, all at 4.74 Å and all at 5.37 Å", "energy_meV_per_magnetic_atom": 0.2}, {"order": "spins opposed in all of the V–V pairs at 4.60 Å, all at 4.74 Å and none at 5.37 Å", "energy_meV_per_magnetic_atom": 0.3}]}, "ground_state": {"method": "r²SCAN+U", "program": "dft", "energy_above_hull_meV_per_atom": 70}, "notes_on_the_results": {"notes": ["By their coarse meshes of k-points, the list's energies can be several meV off.", "The lowest orders that were compared lie within 1 meV per magnetic atom of each other, so in this method the crystal would order only below about 10 K, if at all, unless other pairs of spins couple more strongly.", "The magnetic order is undecided, since the lowest states are too close to rank with confidence. One of them has opposed spins and no net moment, and the values are for another.", "This is the lowest state found from 14 collinear starts. The list's distances and energies, per V, are from rougher runs with fewer k-points, on the structure relaxed from parallel spins. With the full k-points, and relaxed only where that promised a gain, the best other state lies 0.2 meV per V higher. The gap depends on the order: in r²SCAN+U and on the same k-points, another state, with opposed spins and no net moment, has a gap that is 0.09 eV wider. The list leaves out further states, from +0.3 up.", "The electrons with a U may settle in several states, and this is the lowest that a search found in this cell."]}}